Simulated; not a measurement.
{"material": "amorphous Ge₀.₇Hf₀.₃O₂ on monolayer MoTe₂", "family": "amorphous insulators on monolayer channels", "design": {"channel": "MoTe2", "host": "Ge", "guest": "Hf", "share": 0.3, "nitrogen": 0}, "what": "one periodic stack of amorphous Ge₀.₇Hf₀.₃O₂ and monolayer MoTe₂, with two interfaces", "formula": "Hf15Mo12Ge35H8O104Te24", "method": "A stack is periodic, with one perfect trigonal prismatic sheet of 12 formula units between the two faces of a film of the insulator. The film was melted and quenched alone by the learned potential PET-MAD, with every mass set to 25 u, and four hydrogens on each face, which extra anions balance (two H₂O in an oxide). Restraints kept it within 21 Å, the anions apart, and each hydrogen on an anion near its face. That potential, with D3's dispersion, laid the sheet on the film and set the stack's height. Then r²SCAN+rVV10 relaxed its atoms for up to about eight steps at Γ, and r²SCAN at one other k-point lined up the sheet and the film's middle by the potentials at their atoms. The insulator's edges are medians over 6 cells of the glass alone, which PET-MAD quenched and r²SCAN relaxed. They are from PBE0 with 1/ε∞ of exact exchange, in one snapshot of PET-MAD's zero-point and 300 K vibrations. The sheet is cut from the 2H crystal, as r²SCAN+rVV10 relaxes that. Its edges are the free sheet's in HSE06, each moved as spin–orbit coupling moves r²SCAN's. The code is our DFT code, but for the crystal, the spin–orbit shifts and the glass's ε∞, which are VASP's.", "check_against_measurements": {"summary": "This method failed its check, against 20 barriers for holes by photoemission on MoS₂ and WS₂ of one or more layers. A change of insulator was 1.31 eV off (root mean square), where 0.5 was allowed and predicting no change gives 1.28. The values were 1.0 eV off, and the worst, one each of TiO₂ and ZnO, 2.5 eV. Three changes of channel on silica were 0.95 eV off, against 0.57. Six conduction edges by internal photoemission were from 0.4 eV too low to 1.4 eV too high. These figures are from before hydrogen was tethered to the anions in the melt. The channel's gap, which the barrier for electrons subtracts, is unchecked, as are the density, the permittivity and the bonds.", "properties": {}}, "caveats": ["The barriers rest on the dipoles of the film's faces, which the potential and the assumed amount of hydrogen set, and the standard errors leave that out. The potential feels no long-range field, and nothing keeps a film unpolarised. So a stack's barriers are for the film's middle, between faces whose own can differ by 2 eV. An insulator that is grown on a sheet may meet it quite differently, and its screening of the sheet's gap isn't included.", "A stack has a gap if r²SCAN gives it over 0.3 eV at its one k-point. The others are averaged in, and the mean is unsound if they are the majority.", "By our own rule, a cell is partly crystallised if its cations' strongest Bragg peak is over half a perfect crystal's. Glassy ones have 0.15 to 0.4 of it, and some lie between.", "The hybrid's gaps of these glasses can miss those of real films by about 2 eV either way. Silica's is 9.9 eV against a measured 8.9 (Afanas'ev and Stesmans, 2000).", "The quick quench leaves defects in some films, such as molecules of water, or silicon with under four anions."], "this_stack": {"electron_barrier_ev": -0.27, "hole_barrier_ev": 5.483, "r2scan_gap_at_one_k_point_ev": 0.713}, "mean_of_all_stacks": {"electron_barrier_ev": 0.356, "hole_barrier_ev": 4.856, "percent_with_a_gap": 93.75}, "partly_crystallised": false, "strongest_bragg_peak_of_the_cations": 0.169, "closest_pair_across_without_hydrogen": {"atoms": "Te–O", "angstrom": 2.96}, "hydrogens_on_no_anion": 0, "oxygens_with_two_or_more_hydrogens": 0, "quench_ps": 14.1, "structure_from_learned_potential": {"lattice_angstrom": [[12.271, 0.0, 0.0], [-6.135, 10.627, 0.0], [0.0, 0.0, 27.671]], "sites_fractional": [["Mo", 0.1582, 0.6638, 0.0633], ["Te", 0.8251, 0.3306, 0.9975], ["Te", 0.8246, 0.329, 0.1284], ["Mo", 0.3249, 0.996, 0.0631], ["Te", 0.9904, 0.6626, 0.9986], ["Te", 0.9917, 0.6619, 0.129], ["Mo", 0.1575, 0.1622, 0.0636], ["Te", 0.8244, 0.8283, 0.9983], ["Te", 0.8227, 0.8295, 0.1282], ["Mo", 0.3242, 0.4964, 0.0631], ["Te", 0.9919, 0.163, 0.9983], ["Te", 0.9907, 0.1633, 0.1278], ["Mo", 0.4892, 0.8287, 0.0615], ["Te", 0.1579, 0.497, 0.9983], ["Te", 0.1578, 0.4966, 0.1285], ["Mo", 0.4915, 0.3287, 0.0637], ["Te", 0.1543, 0.9926, 0.9996], ["Te", 0.1582, 0.9956, 0.1285], ["Mo", 0.6569, 0.6622, 0.063], ["Te", 0.3247, 0.3289, 0.9987], ["Te", 0.3241, 0.3294, 0.1283], ["Mo", 0.8246, 0.9962, 0.0628], ["Te", 0.4903, 0.6611, 0.9974], ["Te", 0.4902, 0.6638, 0.1275], ["Mo", 0.6586, 0.1644, 0.0628], ["Te", 0.3231, 0.8299, 0.997], ["Te", 0.326, 0.8302, 0.1276], ["Mo", 0.8246, 0.4957, 0.0634], ["Te", 0.4926, 0.1628, 0.9986], ["Te", 0.4915, 0.1619, 0.1285], ["Mo", 0.9894, 0.8276, 0.0642], ["Te", 0.6574, 0.4949, 0.9984], ["Te", 0.658, 0.4963, 0.1283], ["Mo", 0.9912, 0.3302, 0.063], ["Te", 0.6584, 0.9967, 0.9977], ["Te", 0.6546, 0.9953, 0.1258], ["O", 0.5849, 0.1115, 0.3468], ["Ge", 0.1193, 0.1223, 0.4137], ["Ge", 0.2614, 0.3861, 0.6287], ["O", 0.4177, 0.9485, 0.6064], ["O", 0.5121, 0.5435, 0.5285], ["Ge", 0.2511, 0.9759, 0.4308], ["O", 0.997, 0.146, 0.4282], ["O", 0.6062, 0.7303, 0.7683], ["O", 0.3213, 0.9167, 0.4696], ["O", 0.6183, 0.9992, 0.7679], ["O", 0.9976, 0.7305, 0.7063], ["O", 0.1592, 0.151, 0.5356], ["O", 0.2096, 0.7138, 0.3269], ["O", 0.8783, 0.7931, 0.416], ["O", 0.5414, 0.7409, 0.5861], ["O", 0.8522, 0.6974, 0.8557], ["Ge", 0.1376, 0.0993, 0.7746], ["Ge", 0.9062, 0.3267, 0.5168], ["Ge", 0.3935, 0.4411, 0.4907], ["O", 0.4858, 0.8157, 0.4233], ["O", 0.3948, 0.1809, 0.5851], ["O", 0.7589, 0.9114, 0.3953], ["O", 0.7722, 0.4037, 0.3807], ["O", 0.0483, 0.9749, 0.7365], ["O", 0.5617, 0.9865, 0.8782], ["O", 0.401, 0.5087, 0.4357], ["Ge", 0.1082, 0.2584, 0.5416], ["O", 0.1144, 0.2833, 0.6051], ["Hf", 0.0845, 0.9191, 0.6755], ["O", 0.3834, 0.1101, 0.408], ["Ge", 0.8923, 0.717, 0.5689], ["Ge", 0.8311, 0.6422, 0.7101], ["O", 0.6596, 0.837, 0.491], ["O", 0.4594, 0.5665, 0.845], ["Ge", 0.7134, 0.0159, 0.7195], ["O", 0.8754, 0.4215, 0.7339], ["O", 0.7219, 0.5849, 0.3762], ["O", 0.1299, 0.8839, 0.2886], ["O", 0.661, 0.8833, 0.6837], ["Hf", 0.5683, 0.081, 0.8185], ["Hf", 0.403, 0.624, 0.3894], ["O", 0.9446, 0.7798, 0.5114], ["Ge", 0.738, 0.7382, 0.3714], ["Ge", 0.324, 0.1388, 0.8491], ["Ge", 0.349, 0.7791, 0.465], ["O", 0.2772, 0.5359, 0.6175], ["O", 0.2041, 0.958, 0.5518], ["O", 0.2134, 0.8682, 0.6706], ["Ge", 0.4812, 0.4422, 0.8269], ["O", 0.1663, 0.05, 0.8297], ["O", 0.7999, 0.0013, 0.2096], ["O", 0.4124, 0.0904, 0.8185], ["O", 0.904, 0.2705, 0.797], ["O", 0.2475, 0.2607, 0.3907], ["O", 0.8611, 0.4441, 0.294], ["O", 0.0011, 0.8, 0.6163], ["O", 0.8779, 0.2491, 0.2523], ["Hf", 0.0128, 0.8488, 0.3423], ["Ge", 0.8788, 0.6893, 0.4591], ["O", 0.7963, 0.0173, 0.3041], ["O", 0.5767, 0.6916, 0.367], ["Hf", 0.2172, 0.5763, 0.5497], ["Ge", 0.7763, 0.5564, 0.8232], ["O", 0.9149, 0.5859, 0.5764], ["O", 0.0496, 0.4594, 0.5311], ["O", 0.0315, 0.3143, 0.7056], ["O", 0.9529, 0.4493, 0.6374], ["O", 0.957, 0.2141, 0.5214], ["O", 0.3227, 0.1104, 0.9113], ["O", 0.8235, 0.5492, 0.6616], ["Ge", 0.6337, 0.739, 0.706], ["O", 0.0451, 0.0263, 0.3607], ["Ge", 0.4711, 0.2667, 0.4294], ["Ge", 0.226, 0.8168, 0.2811], ["O", 0.0314, 0.471, 0.3667], ["O", 0.242, 0.405, 0.5202], ["Ge", 0.8018, 0.3341, 0.7914], ["O", 0.2884, 0.494, 0.3443], ["Ge", 0.4615, 0.6704, 0.8003], ["O", 0.3858, 0.928, 0.2807], ["O", 0.0903, 0.2084, 0.7862], ["O", 0.2796, 0.3929, 0.692], ["O", 0.4827, 0.191, 0.2759], ["Hf", 0.9022, 0.0831, 0.3622], ["O", 0.6458, 0.2449, 0.7556], ["O", 0.3635, 0.2986, 0.849], ["O", 0.7435, 0.5412, 0.4768], ["Ge", 0.6514, 0.9109, 0.4372], ["O", 0.6691, 0.4725, 0.2912], ["Ge", 0.3703, 0.3348, 0.7225], ["Ge", 0.491, 0.3082, 0.6221], ["O", 0.5017, 0.3475, 0.3755], ["Hf", 0.298, 0.8706, 0.553], ["O", 0.8601, 0.478, 0.8246], ["O", 0.1454, 0.8508, 0.394], ["O", 0.4545, 0.0572, 0.7014], ["Ge", 0.5274, 0.7802, 0.5287], ["O", 0.7906, 0.31, 0.5565], ["O", 0.9535, 0.6566, 0.3423], ["Hf", 0.5681, 0.5917, 0.5957], ["O", 0.4334, 0.7791, 0.8288], ["O", 0.7736, 0.7404, 0.6908], ["Hf", 0.3223, 0.6185, 0.6899], ["O", 0.7486, 0.575, 0.7621], ["O", 0.6218, 0.4417, 0.5957], ["O", 0.5081, 0.6234, 0.6702], ["Hf", 0.9825, 0.3662, 0.3067], ["O", 0.3999, 0.3981, 0.6064], ["O", 0.1241, 0.4845, 0.2653], ["Hf", 0.7782, 0.4154, 0.6078], ["Hf", 0.7058, 0.2007, 0.3976], ["O", 0.4723, 0.3182, 0.6841], ["Ge", 0.3767, 0.9211, 0.6666], ["O", 0.1863, 0.7301, 0.2268], ["O", 0.6201, 0.2851, 0.4471], ["O", 0.8526, 0.2181, 0.362], ["Ge", 0.969, 0.2138, 0.7565], ["O", 0.6254, 0.4663, 0.8479], ["Ge", 0.7739, 0.0897, 0.2547], ["O", 0.4681, 0.4454, 0.7637], ["Ge", 0.518, 0.0734, 0.2888], ["O", 0.8683, 0.0617, 0.7357], ["Ge", 0.7842, 0.4423, 0.4438], ["O", 0.2162, 0.7126, 0.5085], ["O", 0.4626, 0.8807, 0.5178], ["Ge", 0.2289, 0.0964, 0.5776], ["O", 0.3922, 0.7962, 0.6875], ["O", 0.3805, 0.6547, 0.5043], ["O", 0.3319, 0.3291, 0.2935], ["O", 0.4046, 0.3053, 0.4784], ["O", 0.7481, 0.6975, 0.583], ["O", 0.6211, 0.2668, 0.6426], ["Ge", 0.9928, 0.4303, 0.6976], ["O", 0.1626, 0.0741, 0.6351], ["O", 0.7048, 0.238, 0.8406], ["Ge", 0.2301, 0.332, 0.3369], ["O", 0.3425, 0.5961, 0.7576], ["O", 0.8404, 0.8084, 0.3224], ["O", 0.9503, 0.5996, 0.4392], ["O", 0.1341, 0.5824, 0.6919], ["O", 0.6855, 0.0649, 0.4411], ["Hf", 0.4957, 0.3397, 0.3064], ["O", 0.6218, 0.0677, 0.2466], ["Ge", 0.6102, 0.1827, 0.6968], ["O", 0.8489, 0.3411, 0.4594], ["O", 0.2607, 0.6662, 0.4187], ["Hf", 0.0406, 0.6533, 0.6417], ["O", 0.1912, 0.7018, 0.5961], ["O", 0.1603, 0.0383, 0.4535], ["O", 0.066, 0.2535, 0.3255], ["O", 0.7194, 0.1352, 0.6818], ["Hf", 0.0965, 0.6411, 0.3834], ["Ge", 0.7934, 0.5238, 0.335], ["O", 0.2827, 0.1834, 0.7444], ["H", 0.1561, 0.6422, 0.2355], ["H", 0.1996, 0.5382, 0.2834], ["H", 0.8055, 0.4096, 0.2667], ["H", 0.8154, 0.9445, 0.2288], ["H", 0.9379, 0.7499, 0.8452], ["H", 0.4941, 0.8336, 0.8532], ["H", 0.3204, 0.1797, 0.9269], ["H", 0.6312, 0.0268, 0.9003]]}, "structure_after_r2scan": {"lattice_angstrom": [[12.271, 0.0, 0.0], [-6.135, 10.627, 0.0], [0.0, 0.0, 27.671]], "sites_fractional": [["Mo", 0.1746, 0.6938, 0.061], ["Te", 0.8424, 0.3571, 0.9949], ["Te", 0.8416, 0.3567, 0.127], ["Mo", 0.3453, 0.0232, 0.061], ["Te", 0.007, 0.6887, 0.9953], ["Te", 0.0073, 0.6874, 0.1272], ["Mo", 0.1732, 0.1926, 0.0619], ["Te", 0.8405, 0.8547, 0.9953], ["Te", 0.8391, 0.8541, 0.1259], ["Mo", 0.344, 0.5225, 0.0606], ["Te", 0.0085, 0.1899, 0.9955], ["Te", 0.0064, 0.1891, 0.127], ["Mo", 0.5023, 0.8516, 0.0594], ["Te", 0.174, 0.523, 0.9972], ["Te", 0.1749, 0.5235, 0.1247], ["Mo", 0.5046, 0.3529, 0.0613], ["Te", 0.1699, 0.0197, 0.9998], ["Te", 0.1737, 0.0211, 0.1253], ["Mo", 0.6727, 0.6916, 0.0604], ["Te", 0.3401, 0.3542, 0.9958], ["Te", 0.3411, 0.3566, 0.1269], ["Mo", 0.8449, 0.0225, 0.0607], ["Te", 0.5065, 0.6879, 0.9943], ["Te", 0.5067, 0.6901, 0.1259], ["Mo", 0.6759, 0.1953, 0.0608], ["Te", 0.3394, 0.8571, 0.9944], ["Te", 0.343, 0.8573, 0.1261], ["Mo", 0.8443, 0.5224, 0.0609], ["Te", 0.5105, 0.191, 0.9961], ["Te", 0.5086, 0.1898, 0.1269], ["Mo", 0.0016, 0.8489, 0.0617], ["Te", 0.6739, 0.5218, 0.9969], ["Te", 0.6742, 0.5229, 0.1247], ["Mo", 0.0044, 0.353, 0.0611], ["Te", 0.6752, 0.024, 0.9973], ["Te", 0.6718, 0.0226, 0.1225], ["O", 0.5896, 0.1063, 0.3501], ["Ge", 0.1271, 0.1232, 0.4139], ["Ge", 0.2538, 0.3795, 0.6279], ["O", 0.4063, 0.9404, 0.6073], ["O", 0.5054, 0.5355, 0.5289], ["Ge", 0.2521, 0.9731, 0.4292], ["O", 0.0104, 0.1523, 0.4303], ["O", 0.5971, 0.7234, 0.7687], ["O", 0.3162, 0.9099, 0.469], ["O", 0.6057, 0.99, 0.767], ["O", 0.9907, 0.722, 0.707], ["O", 0.151, 0.1425, 0.5354], ["O", 0.2037, 0.7071, 0.3277], ["O", 0.854, 0.785, 0.4233], ["O", 0.5337, 0.7325, 0.5873], ["O", 0.8356, 0.6894, 0.8537], ["Ge", 0.1307, 0.0911, 0.774], ["Ge", 0.8992, 0.3201, 0.5173], ["Ge", 0.3883, 0.4349, 0.4902], ["O", 0.4852, 0.8168, 0.4253], ["O", 0.3867, 0.1746, 0.5854], ["O", 0.7578, 0.9314, 0.3994], ["O", 0.7774, 0.3979, 0.3808], ["O", 0.0365, 0.9677, 0.7361], ["O", 0.5443, 0.9729, 0.8768], ["O", 0.3952, 0.5064, 0.4363], ["Ge", 0.1011, 0.2511, 0.5398], ["O", 0.1082, 0.2775, 0.6034], ["Hf", 0.0769, 0.9108, 0.6766], ["O", 0.3856, 0.1061, 0.4064], ["Ge", 0.8865, 0.7109, 0.5703], ["Ge", 0.8243, 0.6325, 0.7112], ["O", 0.6559, 0.8402, 0.4941], ["O", 0.4505, 0.5576, 0.8445], ["Ge", 0.7048, 0.0079, 0.7201], ["O", 0.8719, 0.4176, 0.7334], ["O", 0.7256, 0.5699, 0.3803], ["O", 0.1275, 0.8764, 0.2863], ["O", 0.6588, 0.8763, 0.6842], ["Hf", 0.562, 0.0734, 0.8192], ["Hf", 0.4047, 0.6247, 0.3901], ["O", 0.9439, 0.7759, 0.5136], ["Ge", 0.7363, 0.7182, 0.3744], ["Ge", 0.3211, 0.1313, 0.8472], ["Ge", 0.3464, 0.7749, 0.4656], ["O", 0.2714, 0.5301, 0.6165], ["O", 0.1978, 0.9517, 0.5518], ["O", 0.206, 0.8595, 0.6724], ["Ge", 0.4684, 0.4312, 0.8265], ["O", 0.1635, 0.0403, 0.8274], ["O", 0.8031, 0.0002, 0.2084], ["O", 0.4131, 0.0937, 0.8127], ["O", 0.9113, 0.2786, 0.7971], ["O", 0.2561, 0.2577, 0.3889], ["O", 0.8653, 0.4409, 0.2943], ["O", 0.9941, 0.7923, 0.6176], ["O", 0.8705, 0.2413, 0.2574], ["Hf", 0.0154, 0.8457, 0.3401], ["Ge", 0.8725, 0.6839, 0.4623], ["O", 0.8194, 0.0166, 0.3038], ["O", 0.583, 0.6899, 0.3728], ["Hf", 0.2114, 0.5697, 0.5491], ["Ge", 0.7635, 0.5463, 0.8234], ["O", 0.9075, 0.5787, 0.5768], ["O", 0.0431, 0.4521, 0.5322], ["O", 0.0206, 0.3014, 0.7039], ["O", 0.9462, 0.4423, 0.6375], ["O", 0.949, 0.207, 0.5211], ["O", 0.3344, 0.0982, 0.9069], ["O", 0.8171, 0.5421, 0.6618], ["Ge", 0.6282, 0.7311, 0.7069], ["O", 0.0468, 0.0194, 0.3631], ["Ge", 0.468, 0.2648, 0.4256], ["Ge", 0.229, 0.8139, 0.2818], ["O", 0.0325, 0.4658, 0.3686], ["O", 0.2362, 0.3978, 0.5191], ["Ge", 0.7983, 0.3291, 0.7913], ["O", 0.2978, 0.4943, 0.3442], ["Ge", 0.4516, 0.6616, 0.8005], ["O", 0.3817, 0.9317, 0.2942], ["O", 0.0872, 0.2034, 0.7854], ["O", 0.2714, 0.3867, 0.6912], ["O", 0.5032, 0.194, 0.2762], ["Hf", 0.904, 0.0786, 0.3654], ["O", 0.6436, 0.2419, 0.7547], ["O", 0.3468, 0.2868, 0.8452], ["O", 0.7418, 0.5352, 0.481], ["Ge", 0.6494, 0.9202, 0.4415], ["O", 0.6757, 0.4786, 0.2918], ["Ge", 0.3613, 0.3271, 0.7219], ["Ge", 0.4844, 0.3017, 0.6221], ["O", 0.5035, 0.3421, 0.3708], ["Hf", 0.2901, 0.8631, 0.553], ["O", 0.8517, 0.4725, 0.8236], ["O", 0.1415, 0.8479, 0.3932], ["O", 0.4474, 0.0528, 0.7009], ["Ge", 0.5221, 0.7763, 0.5304], ["O", 0.7848, 0.3026, 0.5576], ["O", 0.9535, 0.6532, 0.3429], ["Hf", 0.5617, 0.5845, 0.596], ["O", 0.4174, 0.7681, 0.8268], ["O", 0.767, 0.7311, 0.6913], ["Hf", 0.3186, 0.6122, 0.6896], ["O", 0.7363, 0.5638, 0.7618], ["O", 0.6153, 0.4355, 0.5962], ["O", 0.5025, 0.616, 0.6707], ["Hf", 0.9852, 0.3596, 0.3082], ["O", 0.3929, 0.3915, 0.6062], ["O", 0.1267, 0.4778, 0.2677], ["Hf", 0.7716, 0.4089, 0.608], ["Hf", 0.7089, 0.1995, 0.4], ["O", 0.467, 0.3154, 0.6838], ["Ge", 0.3694, 0.9142, 0.6677], ["O", 0.2081, 0.7351, 0.2272], ["O", 0.617, 0.2875, 0.4457], ["O", 0.8546, 0.2117, 0.3658], ["Ge", 0.964, 0.2085, 0.7574], ["O", 0.6112, 0.4492, 0.8455], ["Ge", 0.7777, 0.0796, 0.2559], ["O", 0.4575, 0.4382, 0.763], ["Ge", 0.5247, 0.0687, 0.292], ["O", 0.8576, 0.0554, 0.7397], ["Ge", 0.7778, 0.4399, 0.4433], ["O", 0.2099, 0.705, 0.508], ["O", 0.4543, 0.8744, 0.52], ["Ge", 0.2209, 0.0891, 0.5776], ["O", 0.3874, 0.7903, 0.6879], ["O", 0.3771, 0.6505, 0.5049], ["O", 0.3349, 0.3258, 0.2917], ["O", 0.4021, 0.3022, 0.4755], ["O", 0.7419, 0.6918, 0.5831], ["O", 0.6139, 0.26, 0.6426], ["Ge", 0.987, 0.4213, 0.6973], ["O", 0.1543, 0.0639, 0.635], ["O", 0.7033, 0.2285, 0.8393], ["Ge", 0.2372, 0.3315, 0.336], ["O", 0.3347, 0.587, 0.7567], ["O", 0.8368, 0.7967, 0.3264], ["O", 0.9456, 0.5992, 0.4391], ["O", 0.1291, 0.573, 0.6913], ["O", 0.6739, 0.0703, 0.4497], ["Hf", 0.5015, 0.3396, 0.3016], ["O", 0.6187, 0.0406, 0.2529], ["Ge", 0.6043, 0.1764, 0.6969], ["O", 0.8453, 0.3413, 0.4607], ["O", 0.2605, 0.6624, 0.4188], ["Hf", 0.0349, 0.6457, 0.6426], ["O", 0.1841, 0.695, 0.5959], ["O", 0.1672, 0.0388, 0.454], ["O", 0.0732, 0.2544, 0.3272], ["O", 0.7107, 0.1255, 0.6813], ["Hf", 0.094, 0.635, 0.3841], ["Ge", 0.7973, 0.5161, 0.3347], ["O", 0.2701, 0.1725, 0.7397], ["H", 0.1706, 0.6455, 0.234], ["H", 0.2055, 0.5315, 0.2839], ["H", 0.8142, 0.4078, 0.2656], ["H", 0.8339, 0.9501, 0.2238], ["H", 0.9219, 0.7169, 0.8619], ["H", 0.4712, 0.822, 0.8531], ["H", 0.3132, 0.1493, 0.9272], ["H", 0.5891, 0.9977, 0.9072]]}, "definitions": "The barrier for holes is the channel's valence edge less the insulator's, and that for electrons is the insulator's conduction edge less the channel's. By our own rule, the glass's valence edge passes over one filled level for every 20 anions, which in oxides usually puts it 0.2 to 0.7 eV under the highest, and with nitrogen can put it further. Its conduction edge passes over up to as many empty levels that are spread over fewer than ten atoms.", "run_times": ["r²SCAN and HSE06 on the channel in our DFT code, 2 runs (3 to 12 atoms): 17 to 235 s each on 16 vCPUs (AMD EPYC, Intel Xeon).", "melt, quench and vibrations of the glass with PET-MAD, 6 runs (111 atoms): 2,242 to 2,909 s each on 4 vCPUs (AMD EPYC).", "r²SCAN relaxation of the glass in our DFT code, 6 runs (111 atoms): 162 to 898 s each on 16 vCPUs (AMD EPYC).", "levels of the glass in our DFT code, once with HSE06 and twice with dielectric-dependent PBE0, 6 runs (111 atoms): 508 to 974 s each on 16 vCPUs (AMD EPYC).", "melt and quench of the film with PET-MAD, 16 runs (162 atoms): 1,627 to 1,963 s each on 4 vCPUs (AMD EPYC, Intel Xeon).", "relaxation of the sheet on the film with PET-MAD and D3, 16 runs (198 atoms): 439 to 811 s each on 4 vCPUs (AMD EPYC, Intel Xeon).", "r²SCAN+rVV10 relaxation of the stack in our DFT code, 16 runs (198 atoms): 137 to 409 s each on 16 vCPUs (AMD EPYC)."]}